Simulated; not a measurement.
{"formula": "Ca5Si2Bi2", "space_group": "Cmce", "property": "Bader charges", "method": {"name": "r²SCAN+rVV10, with Bader's analysis of the density", "program": "our DFT code", "known_error": "In our tests on over 100 crystals, our DFT code's and VASP's mean charges of an element differed by 0.01 e in the median, and by about 0.3 e at most, in perchlorates, where our DFT code's match a calculation with all the electrons."}, "notes": ["A Bader charge is not an oxidation state: in a salt it's usually smaller, and in an alloy it also counts how the atoms share the space.", "Our own script averages the atoms' charges, and gives any maximum of the density on a bond between two like atoms of a non-metal or metalloid to those atoms.", "Electrons between the atoms, as in an electride, count as an atom's unless the density has a maximum there.", "The values leave out spin–orbit coupling."], "caution": "The crystal's structure or ground state is in some doubt; see the notes after the results.", "structure": {"cell": {"a": 15.919, "b": 8.143, "c": 8}, "sites": [["Ca", "4a", 0, 0, 0], ["Ca", "16g", 0.1337, 0.1761, 0.3267], ["Si", "8f", 0, 0.1024, 0.6051], ["Bi", "8d", 0.2046, 0, 0]], "relaxed_in": "r²SCAN+rVV10", "starting_structure": "a calculated one from the Alexandria database"}, "values": {"mean_charges_e": {"Ca": 1.37, "Si": -1.59, "Bi": -1.82}, "mean_basin_volumes_Å3": {"Ca": 15.6, "Si": 39.0, "Bi": 51.8}}, "ground_state": {"method": "r²SCAN+rVV10", "program": "our DFT code", "energy_above_hull_meV_per_atom": 106, "magnetic_order": "ferromagnetic", "kind_of_order_is_decided_in_this_method": false}, "notes_on_the_results": {"notes": ["The remaining notes are on the crystal's structure and ground state.", "The magnetic order is undecided, since a rougher run with opposed spins, which are slight within the atomic spheres, ended near or below parallel spins and wasn't followed up. DFT often gives a metal weak moments that the real one lacks, so this one's may not be real."]}, "run_times": {"this_property": ["Our DFT code, r²SCAN+rVV10 single point with Bader charges (18 atoms, 200 k-points, spin-polarised): 1.8 min on 16 vCPUs (Intel Xeon)."]}}